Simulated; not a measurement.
{"formula": "Zr4Cu", "space_group": "I4/m", "property": "optical response and colour of a metal", "method": {"name": "r²SCAN", "program": "dft", "known_error": "In our tests on 21 metals, its reflectance near 633 nm missed the measured one by 4 percentage points in the median, but by 19 to 28 in copper, TiN and AuAl₂, and in an earlier test by 38 in VN."}, "notes": ["The spectrum is that of independent particles, without local fields or spin–orbit coupling. The free electrons' damping isn't calculated, but taken as 0.1 eV. The transitions between bands are smeared by 0.1 eV, and their lifetimes, which would smooth peaks and dips, are left out.", "A reflectance is a flat surface's at normal incidence, and the colour is that of its mirror reflection in daylight. They and ε are means over polarisations. The film is free-standing and has that mean ε, and the sunlight is AM1.5G. The sphere is far smaller than the wavelength, and a value for a range is a mean over photon energy.", "r²SCAN puts the filled d bands of Cu too high, so any transitions from them begin too low, in a true metal by some tenths of an eV.", "The lowest plasmon is taken as the first energy at which ε₁ rises through zero with an ε₂ under 2, or under 5 if that zero is sharp. The strongest peak of energy loss can lie far higher. Over 8 eV ε₁ often grazes zero, so the plasmon can be many eV wide, and another zero could have counted. Its energy hasn't been tested against measurement."], "structure": {"cell": {"a": 8.02, "c": 3.239}, "sites": [["Zr", "8h", 0.2224, 0.4186, 0], ["Cu", "2a", 0, 0, 0]], "relaxed_in": "r²SCAN", "starting_structure": "a calculated one from the Alexandria database"}, "values": {"unscreened_plasma_energy_of_free_electrons_eV": 3.55, "least_unscreened_plasma_energy_over_polarisations_eV": 3.32, "polarisation_of_plasmon_and_onset": "along c", "lowest_plasmon_eV": 15.6, "interband_onset_eV": null, "reflectance_percent": {"450 nm": 57, "550 nm": 55, "633 nm": 58, "650 nm": 59}, "permittivity_at_633_nm": {"ε1": -3.8, "ε2": 21}, "interband_ε2": {"0.5 eV": 127, "0.75 eV": 63, "1 eV": 38, "1.25 eV": 30, "1.5 eV": 26, "2 eV": 20, "3 eV": 16, "5 eV": 8.5}, "plasmonic_quality_−ε1/ε2_at_633_nm": 0.19, "colour_CIELAB": {"L*": 79, "a*": 2, "b*": -1, "C*": 2}, "sunlight_absorbed_by_an_opaque_piece_percent": 37, "daylight_through_a_10_nm_film_percent": 22, "width_of_hyperbolic_range_eV": 0.0, "absorption_of_a_small_sphere_in_water_um2_per_um3": {"400 to 700 nm": 14, "700 to 1350 nm": 4.8}, "mean_interband_ε2_from_800_to_2500_nm": 49}, "ground_state": {"method": "r²SCAN", "program": "dft", "energy_above_hull_meV_per_atom": 67, "magnetic_order": "none"}, "notes_on_the_results": {"notes": ["The free electrons' plasma energy is 3.55 eV (3.3 across c and 4.0 along c). The plasmon is given for light polarised along c, where the crystal conducts best. That polarisation's ε₁ first rises through zero at 2.20 eV, but with an ε₂ of 17 that is too damped to count as a plasmon. The lowest zero that is sharp, or has little loss, is the plasmon at 15.60 eV.", "For light polarised along c, the ε₂ of the transitions between bands is already over 1 at 0.3 eV, the lowest energy that is looked at, so no onset is given. A clear window, in which it stays under 1 just above the plasmon, is looked for only where the plasmon lies under 5 eV.", "At 633 nm, depending on the polarisation, it reflects 57% across c and 59% along c, a contrast of 2 points.", "The absorption of a small sphere of it in water has no strong, clear peak between 0.5 and 5 eV, but rises to 62 μm² per μm³ by 5 eV. The sphere's plasmon needs ε₁ near −3.5 and a small ε₂.", "From 2.21 eV to 2.79 eV, ε₁ is negative for one polarisation and positive for another. But to count as hyperbolic it has to be larger in size than ε₂ in both, and no such range is 0.05 eV wide. Within that stretch it comes nearest at 2.44 eV, where ε is −4.8 + 20i across c and 2.4 + 19i along c."]}, "run_times": {"this_property": ["r²SCAN single point with independent-particle optics (5 atoms, 648 k-points, 85 bands, k·p interpolation between the k-points): 56 s on 4 vCPUs (AMD EPYC)."]}}